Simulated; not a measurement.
{"formula": "Ca2RuIrO6", "space_group": "C2/m", "property": "vacancy", "of": {"defect": "O vacancy", "site": ["O", "4i", 0.3736, 0, 0.4517], "charge": 0}, "method": {"name": "r²SCAN supercell, relaxed in a fixed cell", "program": "dft", "known_error": "In 25 pure metals the vacancy's energy was 0.3 eV from the measured one on average and up to 1.1 eV off, and O's in twelve oxides 0.8 eV and up to 1.9; no alloy or metallic compound was checked, and of magnetic compounds only two oxides, whose O vacancies were 0.3 and 0.9 eV too high."}, "notes": ["It is in an antiferromagnetic supercell of 120 atoms that repeats every 11.8 Å.", "In the compound the chemical potential of O is at most its element's, and wherever it is lower, the vacancy costs less by as much.", "Only the neutral defect was calculated, though in a crystal with a gap a charged one may cost less.", "An element's sites are numbered in the order in which the structure lists them.", "The values leave out spin–orbit coupling.", "The remaining notes are on the crystal's structure and ground state.", "The magnetic orders were compared without spin–orbit coupling, which is strong on Ru and Ir, and can change which is lowest.", "r²SCAN can choose the wrong magnetic order, or give one to a crystal that really has none."], "caution": "The crystal's structure or ground state is in some doubt; see the notes after the results.", "structure": {"cell": {"a": 9.762, "b": 3.158, "c": 7.287, "beta": 90.13}, "sites": [["Ca", "4i", 0.249, 0, 0.7519], ["Ru", "2a", 0, 0, 0], ["Ir", "2c", 0, 0, 0.5], ["O", "4i", 0.0743, 0, 0.2486], ["O", "4i", 0.3736, 0, 0.4517], ["O", "4i", 0.3732, 0, 0.052]], "relaxed_in": "r²SCAN", "starting_structure": "a calculated one, made by putting other elements into a structure from the Materials Project or the Crystallography Open Database and relaxing it with the learned potential PET-OMat"}, "values": {"formation_energy_with_its_atom_put_in_its_element_eV": 3.42, "the_same_with_no_atom_moved_eV": 3.96, "element_as": "O₂ molecules", "change_of_net_moment_muB": 0.0}, "ground_state": {"method": "r²SCAN", "program": "dft", "energy_above_hull_meV_per_atom": 6, "magnetic_order": "antiferromagnetic"}, "notes_on_the_results": {"notes": ["Of the sites that DFT relaxed, the cheapest is O2.", "Relaxing moves the nearest atoms: 2 Ir by 0.11 Å inwards.", "The crystal's gap in r²SCAN is 0.16 eV, and the vacancy leaves no level deep in it, and no free electrons or holes. Its filled levels lie in the valence band or near it, so any electrons that it frees lie that low, which doesn't rule out a deep donor.", "A learned potential (PET-OMat) gave DFT its first guesses, and found no other low minimum by pushing the atoms around this vacancy. Also relaxed: O3, 0.42 eV higher (its largest move is Ca's 0.13 Å); O1, 0.63 eV higher (its largest move is Ir's 0.30 Å and its shortest new contact is Ir–Ru at 3.17 Å).", "The remaining notes are on the crystal's structure and ground state.", "In its magnetic order, a distortion strains the crystal by up to 0.5% and shifts atoms by up to 0.02 Å, which is averaged out in the structure that is given.", "Without a U, the gap in r²SCAN of a compound with moments on an open d shell can be several times too narrow."]}, "run_times": {"this_property": ["The learned potential PET-OMat, relaxations of a supercell with a vacancy (119 atoms, 3 defect positions): 88 s on 16 vCPUs (AMD EPYC).", "r²SCAN relaxation in a fixed cell, 5 runs (8 k-points, spin-polarised): from 2.5 min (119 atoms, 7 steps) to 5.7 min (120 atoms, 5 steps) on 16 vCPUs, summing to 22 min.", "r²SCAN single point, 9 runs (spin-polarised): from 10 s (20 atoms, 48 k-points) to 11 min (119 atoms, 36 k-points) on 16 vCPUs (Intel Xeon), summing to 31 min.", "Together these used 14 vCPU-hours.", "Its runs, timed or not, include those on the perfect crystal, but not any shared ones behind its element's energy."]}}